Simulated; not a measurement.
{"series": "Ions by the loss of Et from MEt(NMe2), in the gas", "what_changes": "the central atom, M", "about": "These values are gathered from the members' own records, and the series may have further members that aren't given here. A pair of members is compared in the methods that have both. The methods disagree on it if two put it in opposite orders, each by more than any stated margin, and it's otherwise too close to tell if one is within that margin. Signs are counted likewise. A percentage is null where the mean size is within the margin. Agreement between methods doesn't show that they're right.", "quantities": [{"quantity": "the threshold at 0 K of dissociative attachment, with the electron on what is lost, in eV", "methods_and_checks": ["A threshold is the least energy that an electron has to bring for the parts at rest, with no barrier or resonance calculated, and a negative one means that the step gives out energy. Single points in PySCF, in a triple-zeta basis with diffuse functions (quadruple zeta for CCSD(T)), on ωB97X-D3(BJ) structures, with a shared spin–orbit shift and, unless the value is vertical, zero-point energy. A member may never have been made. Each ion has the lowest form that any start reached. Other isomers weren't searched for, and may lie lower. Thresholds of attachment aren't checked against measurements."], "members": [{"member": "e⁻ + HfEt(NMe2) → Hf(NMe2) + C2H5⁻", "ωB97M-V": 3.01, "PBE0-D3(BJ)": 3.11, "r²SCAN-D4": 3.13, "B2GP-PLYP-D3(BJ)": 3.15, "CCSD(T)": 3.08}, {"member": "e⁻ + ZnEt(NMe2) → Zn(NMe2) + C2H5⁻", "ωB97M-V": 3.23, "PBE0-D3(BJ)": 3.23, "r²SCAN-D4": 3.17, "B2GP-PLYP-D3(BJ)": 3.25, "CCSD(T)": 3.33}, {"member": "e⁻ + SiEt(NMe2) → Si(NMe2) + C2H5⁻", "ωB97M-V": 3.18, "PBE0-D3(BJ)": 3.14, "r²SCAN-D4": 3.02, "B2GP-PLYP-D3(BJ)": 3.13, "CCSD(T)": 3.11}], "agreement": {"margin": 0.05, "all methods": {"on_each_member's_sign": {"agree": 3, "disagree": 0}, "on_each_pair's_order": {"agree": 0, "disagree": 1, "too_close_to_tell": 2}}, "PBE0-D3(BJ) against ωB97M-V": {"on_each_member's_sign": {"agree": 3, "disagree": 0}, "on_each_pair's_order": {"agree": 1, "disagree": 0, "too_close_to_tell": 2}, "mean_difference": 0.02, "mean_absolute_difference_as_percent_of_the_mean_size": 1.5, "mean_absolute_difference_in_changes_between_members_as_percent_of_their_mean_size": 63.6}, "r²SCAN-D4 against ωB97M-V": {"on_each_member's_sign": {"agree": 3, "disagree": 0}, "on_each_pair's_order": {"agree": 0, "disagree": 1, "too_close_to_tell": 2}, "mean_difference": -0.0333, "mean_absolute_difference_as_percent_of_the_mean_size": 3.6, "mean_absolute_difference_in_changes_between_members_as_percent_of_their_mean_size": 127.3}, "B2GP-PLYP-D3(BJ) against ωB97M-V": {"on_each_member's_sign": {"agree": 3, "disagree": 0}, "on_each_pair's_order": {"agree": 1, "disagree": 0, "too_close_to_tell": 2}, "mean_difference": 0.0367, "mean_absolute_difference_as_percent_of_the_mean_size": 2.2, "mean_absolute_difference_in_changes_between_members_as_percent_of_their_mean_size": 86.4}, "CCSD(T) against ωB97M-V": {"on_each_member's_sign": {"agree": 3, "disagree": 0}, "on_each_pair's_order": {"agree": 1, "disagree": 0, "too_close_to_tell": 2}, "mean_difference": 0.0333, "mean_absolute_difference_as_percent_of_the_mean_size": 2.5, "mean_absolute_difference_in_changes_between_members_as_percent_of_their_mean_size": 77.3}}}, {"quantity": "the threshold at 0 K of dissociative ionisation, in eV", "methods_and_checks": ["A threshold is the least energy that an electron has to bring for the parts at rest, with no barrier or resonance calculated, and a negative one means that the step gives out energy. Single points in PySCF, in a triple-zeta basis with diffuse functions (quadruple zeta for CCSD(T)), on ωB97X-D3(BJ) structures, with a shared spin–orbit shift and, unless the value is vertical, zero-point energy. A member may never have been made. Each ion has the lowest form that any start reached. Other isomers weren't searched for, and may lie lower. The check that follows covers only the members that are marked as within it. On 16 measured thresholds of dissociative ionisation (of halomethanes, three hydrides and three carbonyls), ωB97M-V is off by a mean of 0.25 eV (2.1%), which passes the limit of 3% that was set beforehand, as do its trends."], "members": [{"member": "e⁻ + HfEt(NMe2) → Hf(NMe2)⁺ + C2H5 + 2 e⁻", "note": "In the reference determinant of CCSD(T), Hf(NMe2)⁺ is a mixture of spins (⟨S²⟩ is 0.42, against 0.00 for a pure singlet), which makes CCSD(T) less sure.", "ωB97M-V": 8.67, "PBE0-D3(BJ)": 8.62, "r²SCAN-D4": 8.57, "B2GP-PLYP-D3(BJ)": 8.62, "CCSD(T)": 8.78}, {"member": "e⁻ + ZnEt(NMe2) → Zn(NMe2)⁺ + C2H5 + 2 e⁻", "note": "In ωB97M-V the form found of Zn(NMe2)⁺ lies 1.19 eV above Zn and NMe2⁺ (rearranged), so it's at best metastable, and a loose complex of those would be lower.", "ωB97M-V": 10.26, "PBE0-D3(BJ)": 9.99, "r²SCAN-D4": 9.89, "B2GP-PLYP-D3(BJ)": 10.16, "CCSD(T)": 10.49}, {"member": "e⁻ + SiEt(NMe2) → Si(NMe2)⁺ + C2H5 + 2 e⁻", "ωB97M-V": 9.17, "PBE0-D3(BJ)": 9.28, "r²SCAN-D4": 9.17, "B2GP-PLYP-D3(BJ)": 9.14, "CCSD(T)": 9.29}], "agreement": {"margin": 0.05, "all methods": {"on_each_member's_sign": {"agree": 3, "disagree": 0}, "on_each_pair's_order": {"agree": 3, "disagree": 0}}, "PBE0-D3(BJ) against ωB97M-V": {"on_each_member's_sign": {"agree": 3, "disagree": 0}, "on_each_pair's_order": {"agree": 3, "disagree": 0}, "mean_difference": -0.07, "mean_absolute_difference_as_percent_of_the_mean_size": 1.5, "mean_absolute_difference_in_changes_between_members_as_percent_of_their_mean_size": 23.9}, "r²SCAN-D4 against ωB97M-V": {"on_each_member's_sign": {"agree": 3, "disagree": 0}, "on_each_pair's_order": {"agree": 3, "disagree": 0}, "mean_difference": -0.157, "mean_absolute_difference_as_percent_of_the_mean_size": 1.7, "mean_absolute_difference_in_changes_between_members_as_percent_of_their_mean_size": 23.3}, "B2GP-PLYP-D3(BJ) against ωB97M-V": {"on_each_member's_sign": {"agree": 3, "disagree": 0}, "on_each_pair's_order": {"agree": 3, "disagree": 0}, "mean_difference": -0.06, "mean_absolute_difference_as_percent_of_the_mean_size": 0.6, "mean_absolute_difference_in_changes_between_members_as_percent_of_their_mean_size": 4.4}, "CCSD(T) against ωB97M-V": {"on_each_member's_sign": {"agree": 3, "disagree": 0}, "on_each_pair's_order": {"agree": 3, "disagree": 0}, "mean_difference": 0.153, "mean_absolute_difference_as_percent_of_the_mean_size": 1.6, "mean_absolute_difference_in_changes_between_members_as_percent_of_their_mean_size": 7.5}}}, {"quantity": "the threshold at 0 K of dissociative attachment, with the electron on what remains, in eV", "methods_and_checks": ["A threshold is the least energy that an electron has to bring for the parts at rest, with no barrier or resonance calculated, and a negative one means that the step gives out energy. Single points in PySCF, in a triple-zeta basis with diffuse functions (quadruple zeta for CCSD(T)), on ωB97X-D3(BJ) structures, with a shared spin–orbit shift and, unless the value is vertical, zero-point energy. A member may never have been made. Each ion has the lowest form that any start reached. Other isomers weren't searched for, and may lie lower. Thresholds of attachment aren't checked against measurements."], "members": [{"member": "e⁻ + ZnEt(NMe2) → Zn(NMe2)⁻ + C2H5", "ωB97M-V": 1.56, "PBE0-D3(BJ)": 1.5, "r²SCAN-D4": 1.37, "B2GP-PLYP-D3(BJ)": 1.56, "CCSD(T)": 1.69}, {"member": "e⁻ + SiEt(NMe2) → Si(NMe2)⁻ + C2H5", "note": "The singlet of Si(NMe2)⁻ lies too close to its triplet to be sure of its spin.", "ωB97M-V": 2.88, "PBE0-D3(BJ)": 2.51, "r²SCAN-D4": 2.29, "B2GP-PLYP-D3(BJ)": 2.72, "CCSD(T)": 2.75}], "agreement": {"margin": 0.05, "all methods": {"on_each_member's_sign": {"agree": 2, "disagree": 0}, "on_each_pair's_order": {"agree": 1, "disagree": 0}}, "PBE0-D3(BJ) against ωB97M-V": {"on_each_member's_sign": {"agree": 2, "disagree": 0}, "on_each_pair's_order": {"agree": 1, "disagree": 0}, "mean_difference": -0.215, "mean_absolute_difference_as_percent_of_the_mean_size": 9.7, "mean_absolute_difference_in_changes_between_members_as_percent_of_their_mean_size": 23.5}, "r²SCAN-D4 against ωB97M-V": {"on_each_member's_sign": {"agree": 2, "disagree": 0}, "on_each_pair's_order": {"agree": 1, "disagree": 0}, "mean_difference": -0.39, "mean_absolute_difference_as_percent_of_the_mean_size": 17.6, "mean_absolute_difference_in_changes_between_members_as_percent_of_their_mean_size": 30.3}, "B2GP-PLYP-D3(BJ) against ωB97M-V": {"on_each_member's_sign": {"agree": 2, "disagree": 0}, "on_each_pair's_order": {"agree": 1, "disagree": 0}, "mean_difference": -0.08, "mean_absolute_difference_as_percent_of_the_mean_size": 3.6, "mean_absolute_difference_in_changes_between_members_as_percent_of_their_mean_size": 12.1}, "CCSD(T) against ωB97M-V": {"on_each_member's_sign": {"agree": 2, "disagree": 0}, "on_each_pair's_order": {"agree": 1, "disagree": 0}, "mean_difference": 0.0, "mean_absolute_difference_as_percent_of_the_mean_size": 5.9, "mean_absolute_difference_in_changes_between_members_as_percent_of_their_mean_size": 19.7}}}]}